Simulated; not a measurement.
{"material": "amorphous SiO₂/largely crystalline HfO₂ with an oxide layer of 50% Ca and 50% La, at 3.6×10¹⁴ cations/cm²", "family": "thinner and thicker dipole layers between amorphous silica and largely crystalline hafnia", "design": {"dopant": "Ca", "codopant": "La", "share": 50, "cations": 4}, "added_cations_1e14_per_cm2": {"Ca": 1.81, "La": 1.81}, "method": "Learned potentials made this structure. NEP89 quenched the two films, and PET-MAD relaxed them, and then, with every mass set to 25 u, melted the middle of the stack at 5000 K, held it at 3200 K for 4.5 ps, cooled it to 1400 K in 9 ps and then to 100 K, and relaxed it. r²SCAN at 500 eV (PAW, Γ point, dipole correction) then relaxed it for up to 12 steps, towards 0.12 eV/Å. Atoms tagged 0 stayed where the potentials put them, and those tagged 2 moved as one body. The undoped stacks' and crystalline oxides' values were calculated beforehand in the DFT code, with the same PAW files. A threshold shift is the vacuum step of a blank, which is the same stack with a layer of HfO₂, less this stack's. The blank's layer has as many cations as this one. What HSE06 adds to the blank is taken from a blank with eight. No cell was tested for whether bonds still join the silica to the hafnia.", "check_against_measurements": "At this dose the method failed its check. With La, Al and Y, mean shifts from the blank were 0.165 V off, where predicting no shift gives 0.166, though the three came out in the measured order. From the stack with no layer, which wasn't the check's zero, they were 0.05 V off. The measured values were interpolated or scaled from other doses, and the other elements and quantities are unchecked at this one. No measured shift was compared for Ca. Measured with La alone, in other stacks: −55 mV for each 10¹⁴/cm² (Suarez-Segovia et al., IEEE Electron Device Letters), and −0.35 V from a cap of unknown dose (Sato et al., VLSI Symposium 2008).", "limits": "There is no silicon channel, gate metal or fixed charge, and the layer was put at the interface by hand. The potentials have no explicit long-range electrostatics. PET-MAD's energies favour large dipoles more than r²SCAN's do, so it probably exaggerates differences between layers. The slab's free faces can set its gap. The melt's height is fixed by an assumed volume for each oxide, which the added thickness mostly repeats.", "note": "This is one small glass. Its step scatters from glass to glass by 0.6 to 1.2 V, depending on the layer, so only the mean of many is a prediction. A state's shares are as the DFT code divides it among the atoms, and another division would give other shares.", "zero_of_the_shifts": "The blank only adds HfO₂ to HfO₂, which should shift nothing, yet its vacuum step lies 0.21 ± 0.05 V from that of the stack with no layer, for an unknown cause. So the zero of these shifts is unsure by about that much, and those from the blank were mostly more negative than the measured ones.", "threshold_shift_of_all_cells_V": {"mean": -0.35, "standard_error": 0.078, "cells": 127, "mean_from_the_stack_with_no_layer": -0.136}, "r2SCAN": {"vacuum_step_hafnia_less_silica_eV": -1.963, "slab_gap_eV": 3.128, "highest_filled_state_shares": {"O": 0.93, "Si": 0.05, "Hf": 0.0, "Ca": 0.01, "La": 0.0}, "lowest_empty_state_shares": {"O": 0.43, "Si": 0.0, "Hf": 0.52, "Ca": 0.01, "La": 0.04}, "threshold_shift_V": 0.325, "largest_force_left_eV_per_angstrom": 1.347, "dopants": {"Ca": {"effective_coordination_number": 4.27, "oxygen_bond_angstrom": 2.369, "share_of_its_oxygens_on_Si": 0.44, "share_of_its_oxygens_on_Hf": 0.67}, "La": {"effective_coordination_number": 4.89, "oxygen_bond_angstrom": 2.341, "share_of_its_oxygens_on_Si": 0.33, "share_of_its_oxygens_on_Hf": 0.75}}, "Si_O_Si_bridges": 43, "oxygens_on_one_Si": 10, "O_O_bonds": 0}, "HSE06_on_that_structure": {"vacuum_step_hafnia_less_silica_eV": -2.091, "slab_gap_eV": 4.258}, "structure_from_the_learned_potentials": {"cell_angstrom": [10.5, 10.5, 28.0], "elements": "O O Si O Si O Si O O O O Si O Si O O Si O O O O O O Si O O O O Si O O O Si Si Si O O Si O O Si O Si O O Si Si O O Si O Si Si O Si Si O O O O O O O O O O O Si O O Si Si O O Hf Hf O O O Hf Hf O O O O Hf Hf O Hf O Hf Hf O O O O O O O Hf Hf O O O O O O O O O Hf Hf O O O Hf Hf O O Hf O Hf O O O O Hf O Hf Hf O Hf Hf O O O O O Hf O Hf O O O Ca Ca O O La O O La O", "tags": "000011001110110101010000001100001000010110110011101011110100011001001010111221221112122122212111212211112111122112121222212221112221122212121221111111111", "positions_angstrom": [[2.664, 7.051, 7.57], [5.564, 3.476, 8.042], [6.219, 0.589, 7.072], [2.446, 10.055, 8.982], [5.986, 3.01, 11.343], [9.003, 9.166, 12.276], [6.163, 3.412, 6.541], [1.375, 8.033, 5.538], [9.312, 7.779, 14.514], [6.807, 6.512, 10.288], [4.965, 3.656, 14.606], [8.824, 4.387, 7.359], [6.349, 4.471, 12.084], [4.69, 0.836, 13.35], [7.292, 1.156, 8.184], [0.802, 5.313, 10.625], [5.41, 6.345, 6.048], [4.015, 7.168, 9.862], [6.736, 7.254, 5.739], [0.18, 10.119, 10.305], [0.376, 8.959, 7.789], [8.032, 5.595, 8.039], [9.531, 3.603, 8.6], [0.558, 3.048, 8.622], [3.46, 4.846, 8.62], [6.916, 9.828, 6.337], [3.253, 1.511, 13.709], [5.573, 0.471, 10.216], [0.179, 8.973, 6.191], [4.008, 6.889, 5.354], [3.392, 2.081, 8.642], [5.607, 4.732, 5.724], [1.326, 3.976, 11.375], [7.649, 8.38, 6.529], [3.836, 6.4, 8.498], [9.908, 4.815, 6.219], [5.872, 1.86, 6.075], [9.373, 10.356, 11.243], [5.21, 6.528, 7.646], [1.28, 7.863, 10.029], [10.098, 2.146, 13.251], [7.77, 8.082, 8.14], [6.578, 6.125, 11.868], [9.345, 6.953, 9.898], [9.162, 8.438, 5.892], [3.307, 0.58, 8.02], [7.942, 6.792, 9.113], [8.14, 10.445, 10.249], [0.429, 3.369, 12.565], [0.934, 4.253, 6.113], [2.733, 4.35, 12.107], [4.21, 3.451, 8.906], [6.999, 0.981, 9.785], [4.531, 9.873, 12.708], [1.022, 9.255, 9.232], [9.156, 7.704, 12.948], [0.987, 2.714, 5.492], [4.693, 3.388, 10.465], [1.383, 4.032, 7.643], [1.86, 5.415, 5.48], [4.829, 0.07, 7.768], [1.224, 2.936, 10.104], [7.237, 2.466, 10.507], [2.594, 0.757, 6.565], [7.766, 3.491, 6.56], [7.851, 6.74, 12.64], [0.278, 0.039, 5.684], [2.464, 6.873, 5.95], [10.491, 7.074, 12.265], [0.528, 1.597, 7.873], [0.247, 6.804, 10.693], [1.073, 1.298, 6.343], [8.2, 3.498, 18.821], [3.241, 5.442, 15.049], [6.837, 5.08, 18.475], [2.549, 8.778, 22.226], [1.079, 8.781, 20.832], [5.695, 3.485, 19.104], [9.05, 8.789, 20.625], [2.551, 1.776, 22.225], [6.858, 8.914, 18.462], [5.695, 9.065, 16.826], [5.541, 0.048, 18.975], [1.404, 0.029, 22.646], [0.659, 9.118, 16.982], [2.55, 5.274, 22.223], [10.467, 3.527, 21.11], [0.443, 3.412, 19.018], [7.804, 5.279, 22.21], [3.848, 7.026, 22.595], [5.213, 7.028, 21.12], [2.011, 1.953, 18.482], [3.847, 0.027, 22.6], [8.486, 8.794, 17.251], [5.548, 0.545, 14.748], [0.627, 5.052, 17.038], [9.05, 1.778, 20.628], [8.944, 2.813, 14.142], [1.082, 5.276, 20.827], [5.211, 0.028, 21.122], [1.699, 5.482, 18.672], [3.329, 2.025, 16.552], [2.902, 0.068, 18.314], [6.415, 7.009, 18.952], [3.796, 8.782, 20.639], [5.97, 1.79, 17.063], [5.591, 5.004, 16.945], [2.885, 3.856, 18.174], [2.745, 7.097, 18.2], [6.326, 8.779, 20.826], [5.214, 3.527, 21.119], [9.668, 3.56, 17.426], [0.488, 1.15, 14.172], [6.328, 1.776, 20.833], [8.663, 1.786, 16.945], [10.469, 7.028, 21.108], [9.631, 0.006, 17.514], [9.101, 7.031, 22.578], [6.658, 0.026, 22.644], [7.803, 8.779, 22.211], [9.054, 5.28, 20.624], [1.747, 8.796, 18.614], [1.403, 3.528, 22.646], [9.099, 0.031, 22.588], [3.8, 1.775, 20.639], [0.379, 0.071, 19.062], [7.049, 1.841, 18.744], [3.255, 9.893, 15.642], [7.805, 1.777, 22.215], [10.465, 0.031, 21.112], [3.848, 3.524, 22.595], [4.614, 0.249, 17.042], [2.127, 0.957, 15.241], [6.328, 5.279, 20.825], [6.658, 3.532, 22.64], [1.406, 7.025, 22.641], [8.402, 5.122, 17.012], [9.098, 3.53, 22.581], [4.104, 4.951, 13.361], [3.8, 5.274, 20.639], [4.002, 4.114, 16.377], [1.082, 1.779, 20.83], [6.66, 7.03, 22.639], [0.77, 1.676, 16.945], [4.982, 8.668, 14.582], [4.368, 9.184, 10.546], [5.236, 6.589, 12.74], [9.512, 1.23, 12.051], [9.855, 7.046, 16.507], [5.636, 2.009, 12.604], [8.074, 0.093, 18.847], [6.957, 2.446, 15.012], [0.335, 7.093, 19.008]]}, "structure_after_r2SCAN": {"cell_angstrom": [10.5, 10.5, 28.0], "elements": "O O Si O Si O Si O O O O Si O Si O O Si O O O O O O Si O O O O Si O O O Si Si Si O O Si O O Si O Si O O Si Si O O Si O Si Si O Si Si O O O O O O O O O O O Si O O Si Si O O Hf Hf O O O Hf Hf O O O O Hf Hf O Hf O Hf Hf O O O O O O O Hf Hf O O O O O O O O O Hf Hf O O O Hf Hf O O Hf O Hf O O O O Hf O Hf Hf O Hf Hf O O O O O Hf O Hf O O O Ca Ca O O La O O La O", "tags": "000011001110110101010000001100001000010110110011101011110100011001001010111221221112122122212111212211112111122112121222212221112221122212121221111111111", "positions_angstrom": [[2.664, 7.051, 7.57], [5.564, 3.476, 8.042], [6.219, 0.589, 7.072], [2.446, 10.055, 8.982], [5.927, 3.059, 11.334], [8.815, 9.118, 12.044], [6.163, 3.412, 6.541], [1.375, 8.033, 5.538], [9.37, 8.035, 14.348], [6.871, 6.563, 10.229], [4.961, 4.511, 14.429], [8.824, 4.387, 7.359], [6.417, 4.506, 12.016], [4.595, 1.074, 13.585], [7.292, 1.156, 8.184], [0.719, 5.268, 10.663], [5.41, 6.345, 6.048], [4.03, 7.177, 9.865], [6.736, 7.254, 5.739], [0.365, 9.948, 10.418], [0.376, 8.959, 7.789], [8.032, 5.595, 8.039], [9.531, 3.603, 8.6], [0.558, 3.048, 8.622], [3.46, 4.846, 8.62], [6.916, 9.828, 6.337], [3.064, 1.683, 13.715], [5.812, 0.163, 10.327], [0.179, 8.973, 6.191], [4.008, 6.889, 5.354], [3.392, 2.081, 8.642], [5.607, 4.732, 5.724], [1.426, 4.01, 11.353], [7.649, 8.38, 6.529], [3.836, 6.4, 8.498], [9.908, 4.815, 6.219], [5.872, 1.86, 6.075], [9.517, 10.33, 11.202], [5.21, 6.528, 7.646], [1.363, 7.726, 9.902], [10.072, 2.308, 13.171], [7.77, 8.082, 8.14], [6.698, 6.13, 11.77], [9.391, 6.953, 9.853], [9.162, 8.438, 5.892], [3.307, 0.58, 8.02], [7.999, 6.807, 9.073], [8.481, 10.705, 10.073], [0.742, 3.297, 12.629], [0.934, 4.253, 6.113], [2.772, 4.603, 12.06], [4.21, 3.451, 8.906], [7.084, 0.948, 9.793], [4.628, 9.996, 13.319], [1.113, 9.175, 9.206], [9.168, 7.739, 12.809], [0.987, 2.714, 5.492], [4.634, 3.39, 10.469], [1.383, 4.032, 7.643], [1.86, 5.415, 5.48], [4.829, 0.07, 7.768], [1.264, 2.963, 10.096], [7.149, 2.442, 10.523], [2.594, 0.757, 6.565], [7.766, 3.491, 6.56], [7.991, 6.607, 12.611], [0.278, 0.039, 5.684], [2.464, 6.873, 5.95], [10.562, 7.202, 12.181], [0.528, 1.597, 7.873], [0.287, 6.789, 10.626], [1.073, 1.298, 6.343], [8.341, 5.11, 18.624], [3.469, 6.465, 15.004], [7.013, 6.736, 18.175], [2.953, 10.414, 21.92], [1.482, 10.417, 20.527], [5.828, 5.112, 18.715], [9.453, 10.425, 20.32], [2.955, 3.412, 21.92], [7.172, 10.522, 18.288], [5.74, 10.355, 17.0], [5.861, 1.729, 18.691], [1.807, 1.665, 22.341], [0.838, 10.832, 16.618], [2.954, 6.91, 21.918], [10.87, 5.163, 20.805], [0.656, 5.057, 18.725], [8.207, 6.915, 21.904], [4.252, 8.663, 22.29], [5.617, 8.664, 20.815], [2.095, 3.43, 18.236], [4.251, 1.663, 22.295], [8.641, 10.46, 16.906], [5.373, 1.43, 15.012], [0.757, 6.649, 16.745], [9.454, 3.414, 20.322], [8.729, 3.172, 13.42], [1.486, 6.913, 20.522], [5.615, 1.664, 20.817], [1.962, 7.005, 18.256], [3.258, 3.145, 16.366], [3.113, 1.638, 18.393], [6.742, 8.611, 18.76], [4.199, 10.418, 20.334], [5.85, 3.481, 16.744], [5.711, 6.727, 16.636], [3.081, 5.292, 17.86], [3.048, 8.55, 17.582], [6.729, 10.415, 20.521], [5.618, 5.163, 20.814], [9.789, 5.197, 17.227], [0.091, 1.652, 14.624], [6.731, 3.412, 20.528], [8.631, 3.483, 16.637], [10.872, 8.664, 20.803], [9.758, 1.71, 17.168], [9.504, 8.667, 22.273], [7.061, 1.662, 22.339], [8.206, 10.416, 21.906], [9.457, 6.916, 20.32], [2.123, 10.342, 18.133], [1.807, 5.164, 22.341], [9.502, 1.667, 22.283], [4.203, 3.411, 20.334], [0.577, 1.733, 18.714], [7.184, 3.476, 18.334], [3.211, 10.862, 16.189], [8.209, 3.413, 21.91], [10.869, 1.667, 20.807], [4.251, 5.16, 22.29], [4.723, 1.634, 16.93], [1.97, 1.812, 15.359], [6.731, 6.915, 20.52], [7.062, 5.168, 22.336], [1.809, 8.662, 22.336], [8.608, 6.856, 16.935], [9.502, 5.166, 22.276], [3.953, 5.68, 13.268], [4.203, 6.91, 20.334], [4.485, 5.194, 16.366], [1.485, 3.415, 20.525], [7.063, 8.666, 22.334], [0.756, 3.302, 16.692], [4.492, 8.891, 15.668], [4.756, 8.905, 11.015], [5.364, 6.846, 12.41], [9.827, 1.08, 12.154], [10.02, 8.658, 16.245], [5.514, 2.13, 12.631], [8.316, 1.792, 18.558], [6.901, 3.216, 14.532], [0.767, 8.737, 18.663]]}, "run_times": ["melt and quench of 2 cells with the learned potential PET-MAD, 64 runs (153 atoms): 2,078 to 5,791 s each on 4 vCPUs (AMD EPYC, Intel Xeon).", "r²SCAN relaxation, 127 runs (153 atoms): 92 to 796 s each on 16 vCPUs (AMD EPYC, Intel Xeon).", "HSE06 single point, 4 runs (153 atoms): 467 to 1,190 s each on 16 vCPUs (AMD EPYC, Intel Xeon)."]}